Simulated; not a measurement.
{"material": "amorphous Nd₁O₀.₉₁N₀.₃₉ on 4H-SiC", "family": "amorphous insulators on GaN and silicon carbide", "design": {"channel": "4H-SiC", "host": "Nd", "guest": null, "share": 0.4, "nitrogen": 0.3}, "what": "one cell of amorphous Nd₁O₀.₉₁N₀.₃₉", "formula": "Nd40N16O36", "method": "Quenched from the melt with the learned potential PET-MAD, which also gave the vibrations, and relaxed with its cell in r²SCAN (our DFT code). The gap with vibrations is from one snapshot, so its difference from the gap at rest is noisy. A gap is at Γ. It passes over one filled level for every 20 anions, and up to as many empty ones that are spread over fewer than ten atoms. The optical permittivity is from r²SCAN in VASP.", "check_against_measurements": {"summary": "Barriers for holes were compared with 18 photoemission values from three groups, mostly of simple oxides on GaN. A change of insulator within one group's values was 0.63 eV off, against 1.03 eV for predicting no change, but among the metal oxides alone it was hardly better than predicting no change. Barriers for electrons failed the same check (1.6 eV off, no better than no change), and oxynitrides, the interface's own dipole and the other properties are unchecked.", "properties": {"barrier for holes": {"bar": "missed, with an error in a change of 0.63 eV, where 0.5 was allowed and predicting no change gives 1.03", "least_change_taken_as_resolved": "0.65 eV"}}, "failed": {"barrier for electrons": "an error in a change of 1.63 eV, against a bar of 0.50 and 1.60 for predicting no change"}}, "known_limit": "Against 12 measured cases on GaN and SiC, ten of this method's conduction edges were within about 0.8 eV, as often high as low. MgO's was about 3 eV too low, and that of an oxide of Al and Ti 1.5 eV too high. So a change in the barrier for electrons between insulators was no better than predicting none. Where our DFT code holds a lanthanide's 4f shell in the core, it uses pslibrary's PAW files with an added f projector. That projector was set by agreement with VASP, so a repeat in VASP isn't wholly independent.", "caveats": ["The learned potential treated Nd as La. DFT has Nd with its 4f shell in the core, so the edges leave out any 4f levels.", "By our own rule, a cell is partly crystallised if its cations' strongest Bragg peak is over half a perfect crystal's. Glassy ones have 0.15 to 0.4 of it, and some lie between.", "The hybrid's gaps of these glasses can miss those of real films by about 2 eV either way. Silica's is 9.9 eV against a measured 8.9 (Afanas'ev and Stesmans, 2000), and MgO's barriers on GaN are 2.3 eV for holes and 0.1 for electrons, against a measured 1.2 and 2.8 (Supardan and colleagues, 2019)."], "quench_ps": 14.1, "partly_crystallised": false, "density_g_cm3": 6.49, "optical_permittivity_zz": 5.187, "gap_ev": {"r2scan": 2.079, "hse06": 2.728, "dielectric_dependent_pbe0": 3.048, "dielectric_dependent_pbe0_with_vibrations": 2.853}, "cations": {"Nd": {"anions_around": 5.6, "median_bond_angstrom": 2.41}}, "largest_force_left_ev_angstrom": 0.036, "structure_from_learned_potential": {"lattice_angstrom": [[12.094, 0.0, 0.0], [0.0, 12.094, 0.0], [0.0, 0.0, 12.094]], "sites_fractional": [["Nd", 0.3311, 0.2909, 0.5778], ["Nd", 0.4305, 0.0059, 0.6418], ["Nd", 0.2316, 0.2341, 0.8564], ["Nd", 0.2843, 0.5273, 0.9595], ["Nd", 0.5902, 0.5676, 0.5263], ["Nd", 0.6738, 0.3497, 0.2408], ["Nd", 0.1162, 0.486, 0.6847], ["Nd", 0.4954, 0.5923, 0.1171], ["N", 0.8949, 0.7173, 0.054], ["Nd", 0.6415, 0.2703, 0.5228], ["N", 0.4855, 0.5347, 0.9219], ["O", 0.2966, 0.6732, 0.8055], ["Nd", 0.2688, 0.0439, 0.1386], ["Nd", 0.2606, 0.7656, 0.1809], ["N", 0.3276, 0.4963, 0.1728], ["N", 0.7056, 0.4117, 0.4193], ["O", 0.3816, 0.7786, 0.0269], ["Nd", 0.2157, 0.0134, 0.432], ["N", 0.3028, 0.8878, 0.5584], ["Nd", 0.7754, 0.1227, 0.7842], ["Nd", 0.9467, 0.8696, 0.1817], ["N", 0.2253, 0.1774, 0.266], ["Nd", 0.3549, 0.3043, 0.1683], ["O", 0.155, 0.6524, 0.0405], ["O", 0.5613, 0.9662, 0.5016], ["Nd", 0.463, 0.8112, 0.4081], ["Nd", 0.8055, 0.4681, 0.7098], ["O", 0.5176, 0.7201, 0.6406], ["Nd", 0.2688, 0.8564, 0.8833], ["Nd", 0.0504, 0.0311, 0.9437], ["O", 0.6892, 0.1429, 0.3221], ["Nd", 0.5014, 0.7091, 0.8371], ["O", 0.0925, 0.6759, 0.6243], ["Nd", 0.4855, 0.1002, 0.925], ["O", 0.1302, 0.9022, 0.1166], ["O", 0.6455, 0.729, 0.4313], ["Nd", 0.494, 0.095, 0.3335], ["Nd", 0.6931, 0.8342, 0.5996], ["O", 0.6567, 0.0087, 0.9861], ["Nd", 0.9028, 0.4259, 0.4041], ["O", 0.0614, 0.4191, 0.2735], ["O", 0.7395, 0.8946, 0.1959], ["O", 0.448, 0.9273, 0.8246], ["O", 0.146, 0.4205, 0.8752], ["N", 0.7916, 0.926, 0.7458], ["O", 0.9834, 0.0922, 0.7723], ["N", 0.957, 0.4427, 0.5863], ["N", 0.397, 0.2091, 0.7362], ["O", 0.0384, 0.049, 0.5283], ["O", 0.2638, 0.4797, 0.5604], ["Nd", 0.0207, 0.6823, 0.9064], ["Nd", 0.934, 0.6838, 0.5111], ["O", 0.8677, 0.8673, 0.5091], ["Nd", 0.7779, 0.8636, 0.9328], ["O", 0.7867, 0.1646, 0.5939], ["N", 0.9043, 0.6343, 0.3277], ["O", 0.263, 0.0497, 0.9327], ["Nd", 0.7475, 0.5821, 0.9973], ["Nd", 0.0225, 0.5833, 0.1868], ["O", 0.3701, 0.2958, 0.9723], ["N", 0.0732, 0.8634, 0.8445], ["Nd", 0.9888, 0.2257, 0.615], ["O", 0.5217, 0.7483, 0.2311], ["O", 0.8792, 0.2946, 0.7865], ["O", 0.9426, 0.2367, 0.4122], ["O", 0.842, 0.2764, 0.1184], ["O", 0.4669, 0.0891, 0.1276], ["O", 0.1569, 0.6635, 0.3031], ["O", 0.8927, 0.9873, 0.0342], ["O", 0.769, 0.6396, 0.6124], ["O", 0.0889, 0.2132, 0.0229], ["Nd", 0.29, 0.6993, 0.6081], ["Nd", 0.7273, 0.7024, 0.264], ["O", 0.9297, 0.0525, 0.2533], ["O", 0.1663, 0.2846, 0.6688], ["N", 0.6698, 0.5286, 0.1687], ["Nd", 0.9871, 0.9218, 0.6757], ["N", 0.34, 0.9279, 0.2865], ["Nd", 0.0375, 0.2279, 0.231], ["Nd", 0.8508, 0.0595, 0.4265], ["Nd", 0.2587, 0.5178, 0.3603], ["Nd", 0.7629, 0.0915, 0.1364], ["N", 0.6054, 0.41, 0.6504], ["O", 0.4932, 0.2863, 0.3066], ["N", 0.6311, 0.7431, 0.9835], ["N", 0.8948, 0.5212, 0.8797], ["Nd", 0.955, 0.3454, 0.949], ["O", 0.3665, 0.1238, 0.4889], ["O", 0.3921, 0.6341, 0.4387], ["Nd", 0.5176, 0.3632, 0.8228], ["Nd", 0.5438, 0.8805, 0.0984], ["O", 0.6272, 0.2156, 0.8714]]}, "structure_after_r2scan": {"lattice_angstrom": [[11.878, 0.199, 0.224], [0.199, 12.143, 0.226], [0.224, 0.226, 11.666]], "sites_fractional": [["Nd", 0.3254, 0.2809, 0.5845], ["Nd", 0.426, 0.9939, 0.6487], ["Nd", 0.2316, 0.2461, 0.8723], ["Nd", 0.2873, 0.538, 0.9694], ["Nd", 0.5975, 0.5734, 0.5314], ["Nd", 0.6707, 0.3471, 0.2357], ["Nd", 0.1066, 0.4737, 0.6887], ["Nd", 0.5004, 0.5925, 0.1172], ["N", 0.9034, 0.7122, 0.0535], ["Nd", 0.6342, 0.2806, 0.5283], ["N", 0.4824, 0.5353, 0.9236], ["O", 0.2955, 0.6871, 0.8182], ["Nd", 0.2769, 0.0479, 0.1409], ["Nd", 0.2682, 0.7704, 0.1967], ["N", 0.3292, 0.5006, 0.1841], ["N", 0.6994, 0.4171, 0.4132], ["O", 0.39, 0.7676, 0.0347], ["Nd", 0.2171, 0.0155, 0.4384], ["N", 0.2964, 0.8862, 0.5713], ["Nd", 0.7727, 0.124, 0.786], ["Nd", 0.9525, 0.8714, 0.1696], ["N", 0.2199, 0.1824, 0.2614], ["Nd", 0.3549, 0.3089, 0.1842], ["O", 0.1635, 0.6759, 0.0382], ["O", 0.5608, 0.9626, 0.5016], ["Nd", 0.4686, 0.8109, 0.4159], ["Nd", 0.8101, 0.4637, 0.706], ["O", 0.5203, 0.7348, 0.6412], ["Nd", 0.259, 0.8555, 0.9106], ["Nd", 0.0505, 0.0382, 0.9267], ["O", 0.6884, 0.1334, 0.3202], ["Nd", 0.4998, 0.7158, 0.8403], ["O", 0.0892, 0.6659, 0.6437], ["Nd", 0.4863, 0.1037, 0.9237], ["O", 0.1459, 0.9055, 0.1124], ["O", 0.6522, 0.733, 0.4264], ["Nd", 0.4988, 0.0902, 0.3394], ["Nd", 0.6998, 0.8314, 0.5925], ["O", 0.6611, 0.0082, 0.9708], ["Nd", 0.8925, 0.4285, 0.3855], ["O", 0.9988, 0.4095, 0.1951], ["O", 0.7352, 0.8842, 0.1834], ["O", 0.4436, 0.9246, 0.8406], ["O", 0.1623, 0.4328, 0.8807], ["N", 0.7913, 0.927, 0.7358], ["O", 0.9723, 0.0883, 0.7595], ["N", 0.9582, 0.4405, 0.5705], ["N", 0.4082, 0.2107, 0.7437], ["O", 0.0342, 0.0533, 0.5204], ["O", 0.2662, 0.4695, 0.57], ["Nd", 0.0366, 0.6798, 0.8908], ["Nd", 0.9406, 0.6779, 0.5078], ["O", 0.8786, 0.863, 0.4971], ["Nd", 0.7875, 0.8648, 0.9274], ["O", 0.7825, 0.1732, 0.5918], ["N", 0.9033, 0.6252, 0.3275], ["O", 0.2557, 0.0553, 0.9338], ["Nd", 0.7635, 0.5915, 0.9904], ["Nd", 0.0317, 0.5907, 0.1806], ["O", 0.3749, 0.2803, 0.991], ["N", 0.0695, 0.8635, 0.8421], ["Nd", 0.9838, 0.2279, 0.6077], ["O", 0.5161, 0.7425, 0.2344], ["O", 0.8795, 0.2907, 0.7919], ["O", 0.9391, 0.2382, 0.4], ["O", 0.8194, 0.2632, 0.1094], ["O", 0.4782, 0.0768, 0.1334], ["O", 0.154, 0.6669, 0.322], ["O", 0.8951, 0.9889, 0.025], ["O", 0.7705, 0.6406, 0.6112], ["O", 0.0753, 0.2143, 0.0073], ["Nd", 0.2822, 0.7032, 0.6242], ["Nd", 0.7304, 0.6956, 0.2546], ["O", 0.9249, 0.0475, 0.2457], ["O", 0.1583, 0.2751, 0.6806], ["N", 0.677, 0.524, 0.1593], ["Nd", 0.9833, 0.922, 0.6687], ["N", 0.3387, 0.9262, 0.2925], ["Nd", 0.0258, 0.219, 0.2192], ["Nd", 0.851, 0.0623, 0.4273], ["Nd", 0.2745, 0.5334, 0.3791], ["Nd", 0.7534, 0.0832, 0.1313], ["N", 0.6124, 0.4162, 0.6583], ["O", 0.4923, 0.2825, 0.3224], ["N", 0.6404, 0.7434, 0.9735], ["N", 0.9089, 0.5243, 0.8623], ["Nd", 0.9382, 0.3483, 0.964], ["O", 0.3623, 0.1181, 0.4956], ["O", 0.3995, 0.6385, 0.4573], ["Nd", 0.5171, 0.3653, 0.8276], ["Nd", 0.5479, 0.8745, 0.0921], ["O", 0.629, 0.2235, 0.8849]]}, "run_times": ["r²SCAN and HSE06 on the channel's crystal in our DFT code (8 atoms): 8 s on 16 vCPUs (Intel Xeon).", "melt, quench and vibrations of the glass with PET-MAD, 6 runs (92 atoms): 1,351 to 1,465 s each on 4 vCPUs (AMD EPYC).", "r²SCAN relaxation of the glass in our DFT code, 6 runs (92 atoms): 174 to 1,582 s each on 16 vCPUs (AMD EPYC, Intel Xeon).", "levels of the glass in our DFT code, once with HSE06 and twice with dielectric-dependent PBE0, 6 runs (92 atoms): 245 to 805 s each on 16 vCPUs (AMD EPYC, Intel Xeon).", "melt and quench of the insulator on the channel with PET-MAD, 10 runs (266 atoms): 757 to 1,638 s each on 16 vCPUs (AMD EPYC, Intel Xeon).", "r²SCAN relaxation of the stack in our DFT code, 10 runs (362 atoms): 244 to 1,199 s each on 16 vCPUs (AMD EPYC, Intel Xeon)."]}